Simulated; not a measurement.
{"property": "hyperfine couplings of a paramagnetic defect, as ESR and ENDOR would see them", "host": "α-Al₂O₃", "formula": "Al2O3", "defect": "C on a site of Al next to Y on a site of Al", "symbol": "C_Al–Y_Al", "charge": 0, "spin_S": "1/2", "method": "Every coupling is calculated by DFT, and not measured, in the plane-wave PAW program VASP 6.6.1 (a patched build), with the tensors as in Szász, Hornos, Marsman and Gali (Phys. Rev. B 88, 075202). Each is under its method's name: the screened hybrid HSE06; DD-PBE0, an unscreened hybrid with a share of 1/ε∞ = 0.322 of exact exchange (with ε∞ from r²SCAN in our DFT code); the meta-GGA r²SCAN; or the GGA PBEsol. With less exact exchange a trapped carrier tends to spread further. The cell has 190 sites, on r²SCAN's lattice from our DFT code, with the Γ point alone, a cutoff of 400 eV and the PAW files Al_GW, C, O and Y_sv. The starting structure and the spin came from an earlier search over sites, shapes and spins, in r²SCAN and HSE06 in our DFT code. HSE06 relaxed it at that spin, aiming at forces under 0.05 eV/Å. Each method was then made self-consistent at that one structure and spin, from HSE06's orbitals. The contact term includes VASP's perturbative term for the core's polarisation at C and O, which VASP finds with a GGA's potential in every method. It leaves out the frozen core's polarisation at Al and Y. The calculation is scalar-relativistic, with no spin–orbit coupling, and so has no g shift and no orbital term. It has no vibrations either. Nuclear spins, moments and abundances are from EasySpin's table, after Stone (IAEA INDC(NDS)-0658 and 0650).", "lab_check": "For nuclei other than transition-metal guests' own, the method passed its check against 73 measured couplings of 45 centres: HSE06's median error in a coupling's size was 7%, with 65 within 30%. DD-PBE0's was 7%, r²SCAN's 10% and PBEsol's 19%. HSE06's median error in 16 measured quadrupole couplings' sizes was 8%, and 58 of 71 centres had the point group of their source's model. Signs weren't checked, and many of the measured values were read from abstracts or from others' tables. Another 8 measured centres have no finished calculation.", "known_error": "In tests in HSE06 on a few centres, the largest coupling of the atom with the most spin changed by up to 7% in a cell twice as large (5 centres, in SiC, AlN, Si₃N₄ and HfO₂), by up to 3% with a higher cutoff and finer grids (9 centres), and by under 1% when relaxed further (10). In the first two of those tests, weaker couplings changed by up to 11% and 6%. All of those were at the Γ point. For five more centres in smaller cells of InGaZnO₄, In₂O₃ and ZnO, three of them at a mean-value point, the higher cutoff and finer grids changed none by over 4%. In narrower gaps the spin reaches further, and the errors are larger: for Se⁺ in Si, in PBEsol, 512 sites on a mesh changed the nearest Si's coupling by about 20%, and a weaker one by over a factor of two. Each PAW file was tested on a few small radicals or free ions, against all-electron X2C in PySCF in the same functional, with the coupling's operator by our own code. Each isotope below has VASP's error in a for the worst test with s-like spin, and for the worst with pure p or d spin, whose a comes from polarisation alone, where there was such a test. Those errors are percentages of the all-electron HSE06 value, and a positive one lies on the side away from zero. With p or d spin, much of r²SCAN's and PBEsol's difference from HSE06 in a is this error in the core's treatment, so b and the atoms' spins compare the functionals more fairly. The field gradients weren't tested in that way. Quadrupole couplings of B, Zn, Ga, Ge and In may be somewhat off. Searching 61 defects again, with three times the random moves, found a lower state at 7 of their 183 stable charges (4%).", "definitions": "Couplings are for H = S·A·I, with the state's whole spin S, and include the sign of the isotope's magnetic moment. The isotropic part a is the contact term. The axial part b is half of the dipolar principal value of largest size, so an axial tensor has a + 2b along its axis and a − b across it. At g = 2, 28.0 MHz splits a line by 1 mT. Vzz is the electric field gradient's principal value of largest size, and η is |Vxx − Vyy|/|Vzz|. In the methods other than HSE06, b and Vzz are from the principal values whose axes lie nearest to HSE06's. An atom's spin is the net spin, in electrons, of all the space that is nearer to it than to any other atom, so a vacancy's is shared among its neighbours. The parts by angular momentum are those within its PAW sphere, which misses much of a diffuse orbital and can take in some of a neighbour's. Places are in Å from the defect's middle. They and the axes are in the Cartesian frame of the primitive cell below. A small v is a vacancy.", "notes": ["The quadrupole coupling of Al may be somewhat too small, through its PAW file."], "structure_in_HSE06": {"in_words": "One C lies between the sites, with 3 O at 1.38 to 1.39 Å. One Y lies 0.32 Å from a 6-fold site of Al, with 7 O at 1.98 to 2.98 Å. A 6-fold site of Al is empty, 1.20 Å from the C and 2.62 Å from the Y. Those two atoms are 3.19 Å apart.", "atoms_as_element_x_y_z_spin": ["C 0.00 -0.87 1.03 0.66", "Y 0.00 1.69 -0.87 0.01", "O -0.65 0.33 0.85 0.07", "O -0.73 -2.01 0.76 0.07", "O 1.37 -0.89 0.78 0.07", "O 0.99 0.18 -1.65 0.00", "O -1.94 2.05 -1.54 0.00", "O -1.52 -0.76 -1.60 0.00", "O 1.03 3.45 -1.53 0.00", "O 0.76 -2.25 -1.63 0.00", "O 1.51 1.96 0.79 0.00", "O -0.80 3.15 0.78 0.00", "O 0.77 -2.34 2.91 0.03", "Al 0.04 -0.92 -2.70 0.00", "O -1.70 -0.74 2.92 0.02", "O 0.93 0.60 2.92 0.02"]}, "spin_on_all_atoms_by_element": {"HSE06": {"Al": 0.04, "C": 0.66, "O": 0.29, "Y": 0.01}, "DD-PBE0": {"Al": 0.04, "C": 0.67, "O": 0.28, "Y": 0.01}, "r²SCAN": {"Al": 0.04, "C": 0.67, "O": 0.28, "Y": 0.01}, "PBEsol": {"Al": 0.06, "C": 0.61, "O": 0.32, "Y": 0.01}}, "isotopes": {"¹³C": {"I": "1/2", "γ/2π_MHz/T": 10.708, "natural_abundance_percent": 1.07, "tests_on_radicals": {"with s-like spin": {"all_electron_a_in_HSE06_MHz": 288, "VASP's_error_percent": {"HSE06": 1, "r²SCAN": 9, "PBEsol": 5}}, "with pure p spin": {"all_electron_a_in_HSE06_MHz": 83.2, "VASP's_error_percent": {"HSE06": 5, "r²SCAN": 40, "PBEsol": 19}}, "VASP's_error_in_b_in_HSE06_percent": 3}}, "⁸⁹Y": {"I": "1/2", "γ/2π_MHz/T": -2.095, "natural_abundance_percent": 100.0, "tests_on_radicals": {"with pure d spin": "none", "with s-like spin": {"all_electron_a_in_HSE06_MHz": -782, "VASP's_error_percent": {"HSE06": 3, "r²SCAN": 4, "PBEsol": 3}}, "VASP's_error_in_b_in_HSE06_percent": 8}}, "¹⁷O": {"I": "5/2", "γ/2π_MHz/T": -5.774, "Q_barn": -0.0256, "natural_abundance_percent": 0.038, "tests_on_radicals": {"with s-like spin": {"all_electron_a_in_HSE06_MHz": -275, "VASP's_error_percent": {"HSE06": 3, "r²SCAN": 15, "PBEsol": 6}}, "with pure p spin": {"all_electron_a_in_HSE06_MHz": -58.8, "VASP's_error_percent": {"HSE06": 5, "r²SCAN": 69, "PBEsol": 19}}, "VASP's_error_in_b_in_HSE06_percent": 2}}, "²⁷Al": {"I": "5/2", "γ/2π_MHz/T": 11.103, "Q_barn": 0.1466, "natural_abundance_percent": 100.0, "tests_on_radicals": {"with s-like spin": {"all_electron_a_in_HSE06_MHz": 640, "VASP's_error_percent": {"HSE06": -1, "r²SCAN": -5, "PBEsol": 0}}, "with pure p spin": {"all_electron_a_in_HSE06_MHz": -118, "VASP's_error_percent": {"HSE06": 4, "r²SCAN": 11, "PBEsol": -4}}, "VASP's_error_in_b_in_HSE06_percent": 0}}}, "about_the_shells": "No symmetry was imposed on the runs. The approximate point group has those of the crystal's operations that keep the nearby atoms within 0.07 Å (0.2 Å in a flexible network, if its bonds match), and the main spins and their couplings within 15%, in HSE06 or on a mesh if one was run. Spins and tensors are averaged over it, since the supercell and its k-point often have less symmetry than the defect. Where they split like nuclei by more than that, the group found is too low. A shell is the nuclei of one element that lie about as far from the defect's middle and whose principal values match within about 5% of the largest, by symmetry or by chance. Its values are their mean, and its place, neighbours and axis are those of one of them. Only the defect's own atoms, those with the most spin and the most strongly coupled are given, and none that lies nearly as close to the defect's image in the next cell. The values are for one frozen structure, whose spin can be gathered on fewer atoms than ESR finds. A real centre that hops or tunnels between like distortions shows their average, and one on another of the host's sites may differ.", "approximate_point_group": "C1", "shells": [{"nucleus": "¹³C", "count": 1, "role": "the defect's own and the one with the most spin in HSE06", "place_Å": "0.00 -0.87 1.03", "neighbours": "3 O at 1.38 to 1.39 Å", "spin_on_each_atom": {"HSE06": 0.662, "DD-PBE0": 0.672, "r²SCAN": 0.671, "PBEsol": 0.612}, "spin_in_its_sphere_in_HSE06": {"s": 0.064, "p": 0.388}, "isotropic_a_MHz": {"HSE06": 395, "DD-PBE0": 406, "r²SCAN": 449, "PBEsol": 345}, "core's_part_of_a_in_HSE06_MHz": -85.0, "axial_b_MHz": {"HSE06": 78.4, "DD-PBE0": 79.5, "r²SCAN": 81.8, "PBEsol": 71.8}, "principal_values_in_HSE06_MHz": [552, 317, 316], "axis_of_b_in_HSE06": "0.02 -0.04 1.00"}, {"nucleus": "⁸⁹Y", "count": 1, "role": "the defect's own", "place_Å": "0.00 1.69 -0.87", "from_the_nearest_atom_with_the_most_spin_Å": 3.19, "neighbours": "7 O at 1.98 to 2.98 Å", "spin_on_each_atom": {"HSE06": 0.006, "DD-PBE0": 0.006, "r²SCAN": 0.007, "PBEsol": 0.009}, "spin_in_its_sphere_in_HSE06": {"s": 0.002, "p": 0.004, "d": 0.006, "f": 0.001}, "isotropic_a_MHz": {"HSE06": -8.41, "DD-PBE0": -8.04, "r²SCAN": -8.74, "PBEsol": -10.5}, "axial_b_MHz": {"HSE06": -0.68, "DD-PBE0": -0.66, "r²SCAN": -0.7, "PBEsol": -0.78}, "principal_values_in_HSE06_MHz": [-9.77, -7.77, -7.7], "axis_of_b_in_HSE06": "0.45 0.73 -0.52"}, {"nucleus": "¹⁷O", "count": 1, "place_Å": "-0.65 0.33 0.85", "from_the_nearest_atom_with_the_most_spin_Å": 1.38, "neighbours": "1 C at 1.38 Å, 2 Al at 1.94 to 2.17 Å and 1 Y at 2.29 Å", "spin_on_each_atom": {"HSE06": 0.075, "DD-PBE0": 0.073, "r²SCAN": 0.071, "PBEsol": 0.082}, "spin_in_its_sphere_in_HSE06": {"s": 0.002, "p": 0.048}, "isotropic_a_MHz": {"HSE06": -15.7, "DD-PBE0": -16.5, "r²SCAN": -22.8, "PBEsol": -10.9}, "core's_part_of_a_in_HSE06_MHz": 9.42, "axial_b_MHz": {"HSE06": -14.7, "DD-PBE0": -14.7, "r²SCAN": -14.8, "PBEsol": -14.5}, "principal_values_in_HSE06_MHz": [-45.2, -2.16, 0.2], "axis_of_b_in_HSE06": "0.18 -0.27 0.95", "quadrupole_coupling_eQVzz/h_MHz": {"HSE06": -9.17, "DD-PBE0": -9.26, "r²SCAN": -9.2, "PBEsol": -8.62}, "η_in_HSE06": 0.15}, {"nucleus": "¹⁷O", "count": 1, "place_Å": "1.37 -0.89 0.78", "from_the_nearest_atom_with_the_most_spin_Å": 1.39, "neighbours": "1 C at 1.39 Å and 3 Al at 1.99 to 2.20 Å", "spin_on_each_atom": {"HSE06": 0.069, "DD-PBE0": 0.067, "r²SCAN": 0.065, "PBEsol": 0.074}, "spin_in_its_sphere_in_HSE06": {"s": 0.002, "p": 0.042}, "isotropic_a_MHz": {"HSE06": -16.2, "DD-PBE0": -16.8, "r²SCAN": -23.4, "PBEsol": -12.7}, "core's_part_of_a_in_HSE06_MHz": 8.42, "axial_b_MHz": {"HSE06": -13.8, "DD-PBE0": -13.9, "r²SCAN": -13.8, "PBEsol": -13.4}, "principal_values_in_HSE06_MHz": [-43.9, -3.71, -1.03], "axis_of_b_in_HSE06": "-0.31 -0.09 0.95", "quadrupole_coupling_eQVzz/h_MHz": {"HSE06": -9.07, "DD-PBE0": -9.16, "r²SCAN": -9.08, "PBEsol": -8.51}, "η_in_HSE06": 0.22}, {"nucleus": "¹⁷O", "count": 1, "place_Å": "-0.73 -2.01 0.76", "from_the_nearest_atom_with_the_most_spin_Å": 1.38, "neighbours": "1 C at 1.38 Å and 3 Al at 1.95 to 2.18 Å", "spin_on_each_atom": {"HSE06": 0.066, "DD-PBE0": 0.064, "r²SCAN": 0.062, "PBEsol": 0.071}, "spin_in_its_sphere_in_HSE06": {"s": 0.002, "p": 0.041}, "isotropic_a_MHz": {"HSE06": -14.0, "DD-PBE0": -14.6, "r²SCAN": -20.9, "PBEsol": -10.3}, "core's_part_of_a_in_HSE06_MHz": 8.11, "axial_b_MHz": {"HSE06": -13.4, "DD-PBE0": -13.5, "r²SCAN": -13.4, "PBEsol": -13.1}, "principal_values_in_HSE06_MHz": [-40.8, -1.9, 0.75], "axis_of_b_in_HSE06": "0.11 0.27 0.96", "quadrupole_coupling_eQVzz/h_MHz": {"HSE06": -8.85, "DD-PBE0": -8.95, "r²SCAN": -8.87, "PBEsol": -8.32}, "η_in_HSE06": 0.23}, {"nucleus": "¹⁷O", "count": 1, "place_Å": "0.77 -2.34 2.91", "from_the_nearest_atom_with_the_most_spin_Å": 2.5, "neighbours": "4 Al at 1.85 to 1.98 Å", "spin_on_each_atom": {"HSE06": 0.025, "DD-PBE0": 0.025, "r²SCAN": 0.025, "PBEsol": 0.028}, "spin_in_its_sphere_in_HSE06": {"s": 0.001, "p": 0.016}, "isotropic_a_MHz": {"HSE06": -11.6, "DD-PBE0": -11.8, "r²SCAN": -13.2, "PBEsol": -10.9}, "core's_part_of_a_in_HSE06_MHz": 2.7, "axial_b_MHz": {"HSE06": -4.01, "DD-PBE0": -4.0, "r²SCAN": -4.25, "PBEsol": -4.1}, "principal_values_in_HSE06_MHz": [-19.6, -7.69, -7.53], "axis_of_b_in_HSE06": "-0.48 0.76 -0.43", "quadrupole_coupling_eQVzz/h_MHz": {"HSE06": 2.55, "DD-PBE0": 2.56, "r²SCAN": 2.47, "PBEsol": 2.38}, "η_in_HSE06": 0.57}, {"nucleus": "²⁷Al", "count": 2, "place_Å": "-2.32 -2.08 -0.72", "from_the_nearest_atom_with_the_most_spin_Å": 3.16, "neighbours": "6 O at 1.78 to 2.18 Å", "spin_on_each_atom": {"HSE06": 0.007, "DD-PBE0": 0.007, "r²SCAN": 0.007, "PBEsol": 0.009}, "spin_in_its_sphere_in_HSE06": {"s": 0.002, "p": 0.002, "d": 0.001}, "isotropic_a_MHz": {"HSE06": 14.7, "DD-PBE0": 13.5, "r²SCAN": 16.0, "PBEsol": 21.2}, "axial_b_MHz": {"HSE06": 1.38, "DD-PBE0": 1.34, "r²SCAN": 1.4, "PBEsol": 1.55}, "principal_values_in_HSE06_MHz": [17.5, 13.5, 13.3], "axis_of_b_in_HSE06": "0.79 0.03 0.62", "quadrupole_coupling_eQVzz/h_MHz": {"HSE06": -8.43, "DD-PBE0": -8.5, "r²SCAN": -8.1, "PBEsol": -8.12}, "η_in_HSE06": 0.93}, {"nucleus": "¹⁷O", "count": 1, "place_Å": "-1.70 -0.74 2.92", "from_the_nearest_atom_with_the_most_spin_Å": 2.54, "neighbours": "4 Al at 1.84 to 1.97 Å", "spin_on_each_atom": {"HSE06": 0.018, "DD-PBE0": 0.017, "r²SCAN": 0.018, "PBEsol": 0.019}, "spin_in_its_sphere_in_HSE06": {"s": 0.001, "p": 0.01}, "isotropic_a_MHz": {"HSE06": -6.31, "DD-PBE0": -6.45, "r²SCAN": -7.41, "PBEsol": -5.69}, "core's_part_of_a_in_HSE06_MHz": 1.8, "axial_b_MHz": {"HSE06": -2.83, "DD-PBE0": -2.84, "r²SCAN": -3.04, "PBEsol": -2.84}, "principal_values_in_HSE06_MHz": [-12.0, -3.59, -3.37], "axis_of_b_in_HSE06": "0.93 -0.06 -0.37", "quadrupole_coupling_eQVzz/h_MHz": {"HSE06": 2.82, "DD-PBE0": 2.83, "r²SCAN": 2.75, "PBEsol": 2.66}, "η_in_HSE06": 0.47}], "agreement_between_methods": {"about": "Each is against HSE06. The overlap is 1 − Σ|s − s′|/Σ(|s| + |s′|) over all atoms, and is 1 where their spins are the same. The counts and the mean are over the shells above that have a principal value of 5 MHz or more in HSE06, and the mean is of the changes' sizes, in the principal value whose axis lies nearest to that of HSE06's largest.", "DD-PBE0": {"overlap_of_the_atoms'_spins": 0.99, "shells_with_the_same_sign_of_a": "8 of 8", "same_strongest_shell": true, "mean_change_in_the_largest_principal_value_percent": 3}, "r²SCAN": {"overlap_of_the_atoms'_spins": 0.99, "shells_with_the_same_sign_of_a": "8 of 8", "same_strongest_shell": true, "mean_change_in_the_largest_principal_value_percent": 12}, "PBEsol": {"overlap_of_the_atoms'_spins": 0.95, "shells_with_the_same_sign_of_a": "8 of 8", "same_strongest_shell": true, "mean_change_in_the_largest_principal_value_percent": 14}}, "host_crystal": {"space_group": "R-3c", "primitive_cell_Å": ["-4.7596 0.0000 0.0000", "2.3798 -4.1219 0.0000", "-2.3798 1.3740 4.3321"], "supercell_matrix": [[-2, -3, -1], [0, 2, -1], [3, 0, -1]], "nearest_image_Å": 12.7}, "run_times": ["a rough start in PBEsol or PBEsol+U, an HSE06 relaxation, and the couplings in HSE06 and then in the three other methods, in VASP (190 atoms): 5,793 s on 16 vCPUs (Intel Xeon)."]}